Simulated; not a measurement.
{"material": "amorphous SiO₂/largely crystalline HfO₂ with an oxide layer of 50% Po and 50% Y, at 3.6×10¹⁴ cations/cm²", "family": "thinner and thicker dipole layers between amorphous silica and largely crystalline hafnia", "design": {"dopant": "Y", "codopant": "Po", "share": 50, "cations": 4}, "added_cations_1e14_per_cm2": {"Po": 1.81, "Y": 1.81}, "method": "Learned potentials made this structure. NEP89 quenched the two films, and PET-MAD relaxed them, and then, with every mass set to 25 u, melted the middle of the stack at 5000 K, held it at 3200 K for 4.5 ps, cooled it to 1400 K in 9 ps and then to 100 K, and relaxed it. r²SCAN at 500 eV (PAW, Γ point, dipole correction) then relaxed it for up to 12 steps, towards 0.12 eV/Å. Atoms tagged 0 stayed where the potentials put them, and those tagged 2 moved as one body. The undoped stacks' and crystalline oxides' values were calculated beforehand in the DFT code, with the same PAW files. A threshold shift is the vacuum step of a blank, which is the same stack with a layer of HfO₂, less this stack's. The blank's layer has as many cations as this one. What HSE06 adds to the blank is taken from a blank with eight. No cell was tested for whether bonds still join the silica to the hafnia.", "check_against_measurements": "At this dose the method failed its check. With La, Al and Y, mean shifts from the blank were 0.165 V off, where predicting no shift gives 0.166, though the three came out in the measured order. From the stack with no layer, which wasn't the check's zero, they were 0.05 V off. The measured values were interpolated or scaled from other doses, and the other elements and quantities are unchecked at this one. No measured shift was compared for Po. Measured with Y alone, in other stacks: −0.14 V for 0.1 nm of its oxide, and −0.22 V for 0.7 nm (Zheng et al., IEEE Transactions on Electron Devices, 2022).", "limits": "There is no silicon channel, gate metal or fixed charge, and the layer was put at the interface by hand. The potentials have no explicit long-range electrostatics. PET-MAD's energies favour large dipoles more than r²SCAN's do, so it probably exaggerates differences between layers. The slab's free faces can set its gap. The melt's height is fixed by an assumed volume for each oxide, which the added thickness mostly repeats.", "note": "This is one small glass. Its step scatters from glass to glass by 0.6 to 1.2 V, depending on the layer, so only the mean of many is a prediction. A state's shares are as the DFT code divides it among the atoms, and another division would give other shares.", "zero_of_the_shifts": "The blank only adds HfO₂ to HfO₂, which should shift nothing, yet its vacuum step lies 0.21 ± 0.05 V from that of the stack with no layer, for an unknown cause. So the zero of these shifts is unsure by about that much, and those from the blank were mostly more negative than the measured ones.", "threshold_shift_of_all_cells_V": {"mean": -0.517, "standard_error": 0.073, "cells": 127, "mean_from_the_stack_with_no_layer": -0.297}, "r2SCAN": {"vacuum_step_hafnia_less_silica_eV": -0.725, "slab_gap_eV": 3.209, "highest_filled_state_shares": {"O": 0.95, "Si": 0.0, "Hf": 0.04, "Po": 0.0, "Y": 0.0}, "lowest_empty_state_shares": {"O": 0.46, "Si": 0.02, "Hf": 0.05, "Po": 0.47, "Y": 0.0}, "threshold_shift_V": -0.678, "largest_force_left_eV_per_angstrom": 0.081, "dopants": {"Po": {"effective_coordination_number": 3.66, "oxygen_bond_angstrom": 2.082, "share_of_its_oxygens_on_Si": 0.5, "share_of_its_oxygens_on_Hf": 0.75}, "Y": {"effective_coordination_number": 4.77, "oxygen_bond_angstrom": 2.196, "share_of_its_oxygens_on_Si": 0.38, "share_of_its_oxygens_on_Hf": 0.62}}, "Si_O_Si_bridges": 44, "oxygens_on_one_Si": 8, "O_O_bonds": 0}, "structure_from_the_learned_potentials": {"cell_angstrom": [10.5, 10.5, 28.0], "elements": "O O O Si O Si Si Si Si O O O Si O O Si O O Si O Si O O Si O Si O Si O Si O O O O O Si O O Si O Si O O O O O O Si O O O O O O O Si O Si Si Si Si O Si O O O O O Si O O O O Hf O Hf Hf O O O O O O O O O Hf Hf O O O Hf O Hf O O O O Hf O Hf O O O Hf O Hf Hf O O O O Hf Hf Hf O Hf Hf O Hf O O O Hf Hf Hf O O O Hf O Hf O O O O O O O O Hf O O O O O O Po Y O Y O O O Po", "tags": "10100111100101111100001100001000111111010101001000010001111010110101010022122122122221112121112222212211211121221221111211112212122111212111122211111111111", "positions_angstrom": [[3.286, 5.366, 9.766], [8.64, 5.703, 7.628], [2.224, 9.775, 9.23], [5.654, 4.928, 6.818], [6.681, 10.021, 8.927], [6.058, 1.023, 9.208], [1.614, 4.283, 12.18], [3.567, 6.267, 11.077], [1.783, 4.91, 9.318], [6.353, 4.644, 8.264], [8.553, 8.902, 7.51], [1.898, 2.662, 12.306], [1.719, 0.686, 8.609], [9.022, 1.827, 11.386], [3.871, 8.474, 15.203], [9.335, 0.237, 11.545], [4.713, 0.852, 10.081], [0.43, 0.304, 11.952], [2.967, 1.622, 6.04], [2.766, 3.223, 5.729], [8.082, 9.222, 9.007], [2.188, 3.916, 8.098], [7.292, 7.963, 9.889], [1.722, 1.231, 11.508], [8.873, 7.211, 5.481], [7.969, 4.474, 8.475], [9.904, 9.843, 5.469], [2.728, 4.519, 6.682], [0.572, 4.729, 13.334], [0.227, 0.651, 6.01], [0.451, 7.987, 6.85], [4.494, 1.259, 5.546], [7.523, 3.702, 12.376], [9.1, 9.946, 10.09], [8.378, 4.216, 10.013], [3.074, 8.417, 9.339], [1.493, 1.591, 9.929], [5.144, 6.718, 11.172], [8.563, 2.838, 6.087], [2.98, 0.247, 11.848], [8.208, 5.837, 6.057], [6.899, 2.091, 10.098], [2.876, 1.287, 7.634], [5.224, 1.018, 12.85], [8.455, 3.114, 7.7], [5.592, 3.574, 5.953], [1.201, 8.452, 15.53], [9.53, 8.482, 6.296], [0.432, 0.506, 7.625], [6.58, 5.996, 6.01], [1.726, 0.815, 5.348], [2.718, 7.652, 10.761], [4.114, 5.325, 6.944], [0.811, 6.047, 8.636], [7.326, 1.817, 5.671], [7.913, 9.792, 14.319], [5.388, 9.289, 11.546], [4.628, 0.264, 11.595], [5.734, 8.112, 10.448], [1.43, 6.865, 7.384], [7.939, 2.963, 10.986], [1.761, 5.754, 6.233], [7.553, 4.964, 13.394], [1.023, 4.423, 10.656], [8.563, 4.352, 5.401], [2.915, 5.345, 12.284], [5.712, 1.647, 7.785], [4.687, 8.446, 9.243], [5.797, 2.002, 6.214], [8.556, 9.988, 12.774], [2.737, 7.598, 8.015], [9.898, 2.016, 5.706], [8.272, 3.034, 20.839], [9.746, 10.033, 22.224], [2.268, 9.979, 17.446], [9.748, 3.033, 22.224], [1.908, 8.283, 21.12], [6.952, 8.12, 18.971], [0.542, 4.781, 22.591], [3.022, 6.533, 20.836], [9.454, 3.054, 16.9], [5.743, 6.535, 20.642], [8.601, 1.284, 22.652], [3.349, 4.783, 22.65], [8.27, 6.536, 20.84], [6.919, 1.346, 18.915], [5.579, 3.022, 18.504], [2.842, 8.07, 16.896], [0.541, 8.284, 22.594], [9.446, 6.389, 16.754], [5.742, 10.033, 20.643], [5.621, 10.155, 18.457], [4.394, 4.83, 18.89], [0.328, 6.506, 18.483], [0.495, 3.032, 20.636], [5.79, 1.283, 22.599], [3.024, 3.033, 20.835], [8.601, 8.285, 22.652], [4.496, 3.032, 22.226], [4.362, 1.334, 18.918], [7.159, 1.284, 21.128], [3.348, 1.284, 22.649], [6.852, 6.609, 16.818], [9.727, 8.374, 18.429], [7.16, 4.784, 21.126], [7.32, 9.954, 17.25], [5.529, 6.565, 18.492], [0.533, 10.056, 18.528], [0.492, 10.032, 20.637], [6.931, 4.836, 18.86], [0.493, 6.534, 20.637], [8.602, 4.786, 22.651], [8.202, 8.163, 17.202], [7.157, 8.284, 21.129], [1.911, 4.781, 21.12], [1.647, 1.346, 18.995], [2.979, 4.707, 17.468], [3.033, 1.402, 17.335], [9.62, 4.786, 18.717], [4.492, 10.033, 22.227], [1.653, 8.124, 18.962], [4.224, 6.279, 16.756], [8.559, 6.196, 12.872], [8.238, 4.664, 17.213], [1.91, 1.284, 21.12], [9.746, 6.534, 22.223], [8.781, 8.616, 15.148], [5.79, 4.782, 22.596], [1.642, 4.801, 19.027], [4.493, 6.532, 22.226], [5.745, 3.032, 20.642], [8.255, 1.346, 17.091], [6.12, 5.462, 13.823], [4.49, 8.381, 18.229], [3.348, 8.283, 22.648], [4.208, 3.127, 16.971], [0.541, 1.284, 22.591], [6.965, 3.014, 16.97], [4.822, 0.377, 16.719], [9.612, 1.206, 18.705], [0.24, 2.971, 18.512], [3.02, 10.033, 20.836], [8.27, 10.034, 20.84], [5.789, 8.283, 22.601], [2.488, 0.807, 15.23], [10.275, 0.213, 16.655], [1.69, 6.316, 16.968], [0.719, 10.283, 14.909], [5.536, 7.103, 15.025], [8.052, 0.716, 15.081], [4.619, 10.487, 14.651], [6.422, 9.121, 14.362], [8.488, 4.753, 14.845], [1.716, 3.066, 17.107], [9.967, 6.205, 14.398]]}, "structure_after_r2SCAN": {"cell_angstrom": [10.5, 10.5, 28.0], "elements": "O O O Si O Si Si Si Si O O O Si O O Si O O Si O Si O O Si O Si O Si O Si O O O O O Si O O Si O Si O O O O O O Si O O O O O O O Si O Si Si Si Si O Si O O O O O Si O O O O Hf O Hf Hf O O O O O O O O O Hf Hf O O O Hf O Hf O O O O Hf O Hf O O O Hf O Hf Hf O O O O Hf Hf Hf O Hf Hf O Hf O O O Hf Hf Hf O O O Hf O Hf O O O O O O O O Hf O O O O O O Po Y O Y O O O Po", "tags": "10100111100101111100001100001000111111010101001000010001111010110101010022122122122221112121112222212211211121221221111211112212122111212111122211111111111", "positions_angstrom": [[3.317, 5.396, 9.721], [8.64, 5.703, 7.628], [2.204, 9.77, 9.237], [5.654, 4.928, 6.818], [6.681, 10.021, 8.927], [6.085, 1.029, 9.189], [1.751, 4.24, 12.168], [3.623, 6.263, 11.049], [1.806, 4.922, 9.313], [6.353, 4.644, 8.264], [8.553, 8.902, 7.51], [2.041, 2.626, 12.268], [1.719, 0.686, 8.609], [9.191, 1.748, 11.195], [4.19, 8.268, 14.922], [9.495, 0.172, 11.402], [4.718, 0.874, 10.017], [0.567, 0.253, 11.863], [2.967, 1.622, 6.04], [2.766, 3.223, 5.729], [8.082, 9.222, 9.007], [2.188, 3.916, 8.098], [7.306, 7.978, 9.888], [1.831, 1.224, 11.461], [8.873, 7.211, 5.481], [7.969, 4.474, 8.475], [9.904, 9.843, 5.469], [2.728, 4.519, 6.682], [0.763, 4.641, 13.364], [0.227, 0.651, 6.01], [0.451, 7.987, 6.85], [4.494, 1.259, 5.546], [7.77, 3.511, 12.367], [9.21, 9.907, 9.964], [8.411, 4.196, 9.995], [3.073, 8.419, 9.338], [1.551, 1.624, 9.905], [5.187, 6.739, 11.152], [8.563, 2.838, 6.087], [3.07, 0.23, 11.812], [8.208, 5.837, 6.057], [6.962, 2.043, 10.086], [2.876, 1.287, 7.634], [5.367, 1.081, 12.725], [8.455, 3.114, 7.7], [5.592, 3.574, 5.953], [1.533, 8.195, 15.262], [9.53, 8.482, 6.296], [0.432, 0.506, 7.625], [6.58, 5.996, 6.01], [1.726, 0.815, 5.348], [2.746, 7.643, 10.762], [4.114, 5.325, 6.944], [0.811, 6.047, 8.636], [7.326, 1.817, 5.671], [8.247, 9.6, 14.128], [5.417, 9.314, 11.532], [4.695, 0.314, 11.528], [5.75, 8.135, 10.433], [1.43, 6.865, 7.384], [8.068, 2.88, 10.921], [1.761, 5.754, 6.233], [7.777, 4.822, 13.308], [1.1, 4.423, 10.673], [8.563, 4.352, 5.401], [3.04, 5.305, 12.247], [5.712, 1.647, 7.785], [4.687, 8.466, 9.242], [5.797, 2.002, 6.214], [8.757, 9.824, 12.563], [2.737, 7.598, 8.015], [9.898, 2.016, 5.706], [8.717, 2.799, 20.546], [10.191, 9.798, 21.931], [2.642, 9.746, 17.15], [10.192, 2.798, 21.931], [2.353, 8.048, 20.828], [7.37, 7.887, 18.7], [0.986, 4.546, 22.298], [3.466, 6.298, 20.543], [9.864, 2.82, 16.624], [6.187, 6.3, 20.349], [9.045, 1.049, 22.359], [3.794, 4.548, 22.357], [8.715, 6.301, 20.547], [7.338, 1.115, 18.628], [5.983, 2.79, 18.227], [3.206, 7.825, 16.632], [0.986, 8.049, 22.301], [9.842, 6.196, 16.487], [6.186, 9.798, 20.35], [6.017, 9.93, 18.185], [4.804, 4.592, 18.588], [0.749, 6.269, 18.211], [0.94, 2.797, 20.343], [6.235, 1.048, 22.306], [3.469, 2.798, 20.542], [9.046, 8.05, 22.36], [4.94, 2.797, 21.933], [4.772, 1.097, 18.642], [7.604, 1.05, 20.835], [3.793, 1.049, 22.356], [7.242, 6.42, 16.554], [10.149, 8.148, 18.175], [7.605, 4.549, 20.833], [7.715, 9.73, 16.981], [5.932, 6.33, 18.219], [0.933, 9.832, 18.257], [0.937, 9.797, 20.344], [7.342, 4.614, 18.573], [0.938, 6.299, 20.344], [9.047, 4.551, 22.358], [8.585, 7.953, 16.994], [7.602, 8.05, 20.836], [2.356, 4.547, 20.828], [2.07, 1.118, 18.699], [3.389, 4.471, 17.165], [3.429, 1.177, 17.06], [10.046, 4.565, 18.421], [4.937, 9.798, 21.934], [2.092, 7.872, 18.652], [4.603, 6.077, 16.496], [8.694, 6.099, 12.761], [8.634, 4.42, 16.936], [2.354, 1.049, 20.827], [10.191, 6.299, 21.93], [9.136, 8.402, 14.891], [6.235, 4.548, 22.303], [2.073, 4.564, 18.73], [4.938, 6.297, 21.933], [6.19, 2.798, 20.349], [8.664, 1.129, 16.85], [6.296, 5.219, 13.68], [4.909, 8.158, 17.933], [3.793, 8.048, 22.355], [4.616, 2.882, 16.694], [0.986, 1.049, 22.298], [7.37, 2.785, 16.704], [5.216, 0.144, 16.449], [10.038, 0.981, 18.446], [0.662, 2.75, 18.23], [3.465, 9.799, 20.543], [8.714, 9.799, 20.546], [6.234, 8.048, 22.308], [2.84, 0.579, 14.97], [10.653, -0.04, 16.382], [2.066, 6.064, 16.669], [1.122, 10.039, 14.674], [5.875, 6.929, 14.804], [8.457, 0.522, 14.855], [4.964, 10.272, 14.407], [6.761, 8.953, 14.174], [8.737, 4.649, 14.716], [2.115, 2.832, 16.808], [10.162, 6.195, 14.246]]}, "run_times": ["melt and quench of 2 cells with the learned potential PET-MAD, 64 runs (155 atoms): 2,011 to 4,575 s each on 4 vCPUs (AMD EPYC, Intel Xeon).", "r²SCAN relaxation, 128 runs (155 atoms): 317 to 1,698 s each on 16 vCPUs (AMD EPYC, Intel Xeon).", "HSE06 single point, 4 runs (155 atoms): 602 to 861 s each on 16 vCPUs (AMD EPYC)."]}